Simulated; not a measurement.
{"formula": "Ca3Zn2Sb4", "space_group": "C2/m", "property": "plasma frequency and Fermi velocity", "method": {"name": "r²SCAN+rVV10", "program": "The DFT code and BoltzTraP2 26.3.1", "known_error": "In our tests on 28 metals, its plasma frequencies missed the measured ones by 13% in the median and were mostly too high, most of all in the magnets Fe and FeSn, at 1.7 and 2.6 times the measured."}, "notes": ["BoltzTraP2 interpolated the bands from 637 irreducible k-points. The sums over the Fermi surface are at 300 K, without spin–orbit coupling. The plasma frequency is Drude's, unscreened. All electrons are taken to have one mean free path λ, which isn't calculated. Correlations that make electrons heavier are left out."], "structure": {"cell": {"a": 13.622, "b": 4.22, "c": 9.536, "beta": 119}, "sites": [["Ca", "2a", 0, 0, 0], ["Ca", "4i", 0.3747, 0, 0.3032], ["Zn", "4i", 0.3058, 0, 0.6397], ["Sb", "4i", 0.0841, 0, 0.39], ["Sb", "4i", 0.3053, 0, 0.9206]], "relaxed_in": "r²SCAN+rVV10", "starting_structure": "a calculated one from the Alexandria database"}, "values": {"plasma_frequency_eV": 2.58, "rms_fermi_velocity_1e5_m_per_s": 4.06, "resistivity_times_mean_free_path_1e-16_ohm_m2": 32.5, "lowest_plasma_frequency_eV": 0.83, "highest_plasma_frequency_eV": 3.25, "resistivity_times_mean_free_path_along_best_axis_1e-16_ohm_m2": 21.4, "resistivity_times_mean_free_path_along_worst_axis_1e-16_ohm_m2": 251}, "ground_state": {"method": "r²SCAN+rVV10", "program": "dft", "energy_above_hull_meV_per_atom": 117, "magnetic_order": "none"}, "notes_on_the_results": {"notes": ["The plasma frequency is 3.25 eV along b, 2.94 at 10° from [10−1] and 0.83 at 13° from [101], with a root mean square of 2.58. On their own k-mesh, these sums have 0.41 states per eV and atom at the Fermi level.", "The resistivity times λ is 21.4 × 10⁻¹⁶ Ω m² along b, 24.0 at 9° from [10−1] and 251 at 14° from [101], with a harmonic mean of 32.5.", "The remaining notes are on the crystal's structure and ground state.", "Another structure of this formula, one from Alexandria in space group C2/m too but with its atoms arranged differently, lies 95 meV per atom below the crystal."]}, "run_times": {"this_property": ["r²SCAN+rVV10 single point with band energies, 5 runs (9 atoms, 200 k-points): from 11 s (bands at 88 k-points) to 28 s (bands at 637 k-points) on 16 vCPUs (Intel Xeon), summing to 87 s.", "BoltzTraP2, band interpolation and Boltzmann transport, 3 runs (9 atoms, 4 bands): from 3 s (88 irreducible k-points) to 4 s (637 irreducible k-points) on 4 vCPUs (Intel Xeon), summing to 10 s.", "Together these used 24 vCPU-minutes."]}}